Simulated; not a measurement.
{"material": "amorphous SiO₂/largely crystalline HfO₂ with an oxide layer of 75% In and 25% Ge", "family": "dipole layers between amorphous silica and largely crystalline hafnia", "design": {"dopant": "Ge", "codopant": "In", "share": 75}, "added_cations_1e14_per_cm2": {"Ge": 1.81, "In": 5.44}, "method": "Learned potentials made this structure. NEP89 quenched the two films, and PET-MAD relaxed them, and then, with every mass set to 25 u, melted the middle of the stack at 5000 K, held it at 3200 K for 4.5 ps, cooled it to 1400 K in 9 ps and then to 100 K, and relaxed it. r²SCAN at 500 eV (PAW, Γ point, dipole correction) then relaxed it for up to 12 steps, towards 0.12 eV/Å. Atoms tagged 0 stayed where the potentials put them, and those tagged 2 moved as one body. The undoped stacks' and crystalline oxides' values were calculated beforehand in the DFT code, with the same PAW files. A threshold shift is the vacuum step of a blank, which is the same stack with a layer of HfO₂, less this stack's.", "check_against_measurements": "This method missed its check: for six elements, differences between mean shifts were 0.32 V off, where 0.25 was allowed and predicting no change gives 0.44. That supports a large change's direction, and not its size. The other quantities are unchecked. No measured shift was compared for Ge. No measured shift was compared for In.", "limits": "There is no silicon channel, gate metal or fixed charge, and the layer was put at the interface by hand. The potentials have no explicit long-range electrostatics. PET-MAD's energies favour large dipoles more than r²SCAN's do, so it probably exaggerates differences between layers. The slab's free faces can set its gap. The melt's height is fixed by an assumed volume for each oxide, which the added thickness mostly repeats.", "note": "This is one small glass. Its step scatters from glass to glass by 0.6 to 1.2 V, depending on the layer, so only the mean of many is a prediction. A state's shares are as the DFT code divides it among the atoms, and another division would give other shares.", "zero_of_the_shifts": "The blank only adds HfO₂ to HfO₂, which should shift nothing, yet its vacuum step lies 0.26 ± 0.05 V from that of the stack with no layer, for an unknown cause. So the zero of these shifts is unsure by about that much, and those from the blank were mostly more negative than the measured ones. This layer's mean shift is negative from the blank and positive from the stack with no layer, so the calculation doesn't show which way it moves a threshold.", "threshold_shift_of_all_cells_V": {"mean": -0.143, "standard_error": 0.076, "cells": 127, "mean_from_the_stack_with_no_layer": 0.118}, "r2SCAN": {"vacuum_step_hafnia_less_silica_eV": -1.84, "slab_gap_eV": 2.802, "highest_filled_state_shares": {"O": 0.95, "Si": 0.01, "Hf": 0.02, "In": 0.02, "Ge": 0.0}, "lowest_empty_state_shares": {"O": 0.54, "Si": 0.01, "Hf": 0.05, "In": 0.36, "Ge": 0.03}, "threshold_shift_V": 0.063, "largest_force_left_eV_per_angstrom": 0.051, "dopants": {"Ge": {"effective_coordination_number": 3.9, "oxygen_bond_angstrom": 1.753, "share_of_its_oxygens_on_Si": 0.25, "share_of_its_oxygens_on_Hf": 0.62}, "In": {"effective_coordination_number": 4.63, "oxygen_bond_angstrom": 2.138, "share_of_its_oxygens_on_Si": 0.42, "share_of_its_oxygens_on_Hf": 0.71}}, "Si_O_Si_bridges": 41, "oxygens_on_one_Si": 15, "O_O_bonds": 0}, "structure_from_the_learned_potentials": {"cell_angstrom": [10.5, 10.5, 30.0], "elements": "O O Si O Si Si Si O O O O Si O O O O O O O Si O Si O Si O Si Si O O Si O Si O O O O O Si O O Si O Si Si O O Si O O O O Si Si O O O Si O Si O O O O O O O O Si O Si Si O O O O O Hf O O Hf Hf Hf O O Hf O O O O O Hf O O Hf Hf Hf Hf O O O O O Hf O Hf O O O Hf O O O O O O O Hf Hf Hf Hf Hf O Hf Hf O O O O O O Hf O O Hf O O O Hf O O Hf O O O O O In O In Ge O O Ge O O O In O O O In In In O O", "tags": "101011100100100101101010100100100100001110111010000001001110011101100010112121111111211222211212121111211221211222221111112121111111211112211111111111111111111111111", "positions_angstrom": [[3.35, 1.328, 10.291], [4.858, 1.587, 7.913], [4.83, 6.682, 9.777], [4.294, 5.002, 6.991], [9.302, 6.76, 11.432], [2.433, 0.727, 11.501], [10.404, 6.976, 14.309], [9.667, 4.363, 6.395], [8.791, 8.791, 8.539], [9.616, 2.891, 10.61], [9.619, 6.216, 8.059], [8.195, 3.984, 7.016], [6.911, 3.446, 13.761], [8.882, 0.385, 5.444], [7.023, 5.058, 6.66], [8.838, 5.405, 10.696], [2.601, 3.229, 6.18], [3.687, 1.832, 15.431], [7.074, 3.594, 11.095], [2.325, 1.642, 6.28], [2.069, 4.345, 12.075], [7.65, 1.052, 6.29], [6.593, 5.826, 12.512], [9.894, 7.629, 8.795], [3.88, 5.648, 10.562], [5.708, 5.776, 7.248], [1.197, 8.036, 6.519], [2.261, 10.165, 14.699], [0.794, 8.129, 8.117], [0.125, 5.529, 6.965], [2.889, 1.461, 12.897], [8.999, 10.402, 8.544], [2.305, 1.253, 7.883], [4.723, 4.023, 12.42], [0.942, 1.291, 5.538], [7.701, 0.554, 7.842], [5.988, 5.991, 8.836], [3.509, 1.893, 8.79], [5.94, 8.401, 13.24], [5.57, 7.636, 10.836], [6.319, 4.246, 12.387], [0.524, 9.231, 5.667], [2.532, 1.214, 14.454], [3.488, 5.056, 12.024], [1.39, 2.176, 17.678], [8.339, 3.732, 8.613], [9.328, 8.773, 16.336], [3.242, 3.494, 8.8], [4.696, 9.592, 7.356], [5.389, 7.23, 6.586], [7.774, 2.646, 6.237], [4.857, 0.524, 6.655], [4.173, 8.086, 7.264], [5.793, 6.15, 15.221], [3.883, 7.493, 8.758], [3.593, 0.827, 5.671], [8.445, 3.925, 10.222], [1.346, 7.73, 14.319], [6.529, 7.425, 12.13], [1.544, 5.079, 7.625], [6.196, 0.616, 5.757], [9.172, 0.355, 10.064], [10.158, 6.506, 12.771], [10.236, 7.504, 10.359], [0.556, 6.672, 5.899], [0.843, 1.08, 11.362], [8.823, 1.202, 12.477], [10.387, 0.167, 6.024], [2.803, 8.039, 6.403], [2.924, 4.26, 7.395], [9.774, 1.38, 11.144], [10.269, 0.291, 7.634], [5.087, 2.702, 21.073], [8.5, 1.031, 21.821], [6.133, 4.452, 22.732], [2.478, 4.537, 15.075], [1.858, 6.198, 23.709], [5.029, 6.203, 21.317], [8.784, 1.116, 17.835], [10.22, 5.569, 17.239], [1.902, 8.739, 16.192], [3.766, 5.925, 18.434], [1.574, 5.341, 18.185], [8.536, 7.908, 21.773], [9.543, 0.95, 23.487], [5.667, 4.753, 18.963], [0.264, 7.639, 16.79], [6.131, 0.952, 22.739], [8.329, 2.7, 23.833], [3.188, 7.95, 23.67], [7.021, 6.204, 22.114], [3.085, 4.711, 20.008], [5.467, 7.2, 18.075], [1.858, 9.696, 23.712], [4.129, 7.947, 21.828], [7.022, 2.701, 22.114], [2.005, 2.446, 19.645], [8.327, 6.194, 23.829], [7.859, 5.544, 17.25], [0.53, 8.161, 20.125], [7.876, 9.545, 15.808], [5.345, 9.781, 16.511], [9.545, 4.45, 23.474], [9.826, 6.048, 19.216], [2.842, 3.163, 16.57], [3.184, 0.948, 23.66], [0.106, 2.692, 22.771], [3.468, 8.035, 19.764], [7.021, 9.702, 22.117], [8.424, 4.507, 21.809], [2.474, 6.249, 21.809], [8.327, 9.696, 23.84], [0.106, 6.198, 22.773], [0.105, 9.696, 22.782], [6.131, 7.952, 22.741], [0.818, 4.445, 24.547], [4.104, 4.465, 21.847], [4.12, 0.922, 21.854], [5.68, 2.603, 18.928], [1.074, 5.572, 20.204], [3.744, 6.138, 15.227], [2.972, 7.055, 16.929], [9.543, 7.95, 23.483], [9.072, 7.934, 19.72], [3.186, 4.452, 23.659], [9.939, 3.666, 16.837], [0.6, 3.731, 20.307], [2.628, 9.621, 21.834], [6.365, 2.703, 16.974], [1.204, 2.135, 14.935], [10.202, 1.717, 16.509], [5.132, 9.684, 21.221], [0.818, 0.95, 24.556], [8.916, 1.012, 19.812], [5.806, 0.626, 18.719], [4.206, 4.774, 16.806], [0.484, 0.776, 19.875], [1.857, 2.697, 23.707], [0.817, 7.944, 24.554], [8.016, 9.762, 20.147], [1.846, 9.625, 19.849], [7.477, 2.486, 20.039], [8.528, 1.781, 15.24], [2.696, 2.67, 21.817], [3.704, 2.775, 18.418], [7.39, 6.689, 20.022], [6.656, 4.387, 15.867], [9.176, 7.834, 14.911], [0.934, 4.109, 13.744], [8.511, 2.464, 13.654], [10.469, 10.021, 16.274], [0.008, 5.585, 15.136], [6.756, 6.065, 18.534], [8.682, 8.364, 17.834], [3.156, 0.78, 20.046], [8.065, 7.75, 11.745], [6.945, 0.643, 16.753], [2.672, 9.637, 11.578], [3.829, 8.176, 14.995], [9.519, 3.776, 13.275], [3.07, 8.499, 13.135], [6.15, 8.35, 15.267], [4.665, 9.362, 18.418], [2.495, 9.647, 17.922], [3.552, 6.322, 13.092]]}, "structure_after_r2SCAN": {"cell_angstrom": [10.5, 10.5, 30.0], "elements": "O O Si O Si Si Si O O O O Si O O O O O O O Si O Si O Si O Si Si O O Si O Si O O O O O Si O O Si O Si Si O O Si O O O O Si Si O O O Si O Si O O O O O O O O Si O Si Si O O O O O Hf O O Hf Hf Hf O O Hf O O O O O Hf O O Hf Hf Hf Hf O O O O O Hf O Hf O O O Hf O O O O O O O Hf Hf Hf Hf Hf O Hf Hf O O O O O O Hf O O Hf O O O Hf O O Hf O O O O O In O In Ge O O Ge O O O In O O O In In In O O", "tags": "101011100100100101101010100100100100001110111010000001001110011101100010112121111111211222211212121111211221211222221111112121111111211112211111111111111111111111111", "positions_angstrom": [[3.404, 1.294, 10.276], [4.858, 1.587, 7.913], [4.848, 6.686, 9.779], [4.294, 5.002, 6.991], [9.422, 6.718, 11.438], [2.535, 0.659, 11.497], [10.671, 6.941, 14.273], [9.667, 4.363, 6.395], [8.791, 8.791, 8.539], [9.744, 2.831, 10.551], [9.619, 6.216, 8.059], [8.195, 3.984, 7.016], [7.117, 3.416, 13.775], [8.882, 0.385, 5.444], [7.023, 5.058, 6.66], [8.985, 5.341, 10.726], [2.601, 3.229, 6.18], [3.956, 1.81, 15.372], [7.221, 3.526, 11.111], [2.325, 1.642, 6.28], [2.234, 4.311, 12.162], [7.65, 1.052, 6.29], [6.704, 5.771, 12.489], [9.894, 7.629, 8.795], [3.953, 5.623, 10.586], [5.708, 5.776, 7.248], [1.197, 8.036, 6.519], [2.581, 10.109, 14.719], [0.794, 8.129, 8.117], [0.125, 5.529, 6.965], [3.03, 1.417, 12.865], [8.999, 10.402, 8.544], [2.305, 1.253, 7.883], [4.881, 3.952, 12.428], [0.942, 1.291, 5.538], [7.701, 0.554, 7.842], [5.988, 5.991, 8.836], [3.509, 1.893, 8.79], [6.065, 8.35, 13.246], [5.62, 7.612, 10.854], [6.477, 4.182, 12.398], [0.524, 9.231, 5.667], [2.786, 1.159, 14.434], [3.653, 5.005, 12.055], [1.718, 2.056, 17.688], [8.339, 3.732, 8.613], [9.642, 8.699, 16.359], [3.242, 3.494, 8.8], [4.696, 9.592, 7.356], [5.389, 7.23, 6.586], [7.774, 2.646, 6.237], [4.857, 0.524, 6.655], [4.173, 8.086, 7.264], [6.088, 6.124, 15.227], [3.883, 7.493, 8.758], [3.593, 0.827, 5.671], [8.565, 3.878, 10.214], [1.619, 7.678, 14.297], [6.625, 7.367, 12.111], [1.544, 5.079, 7.625], [6.196, 0.616, 5.757], [9.215, 0.325, 10.067], [10.32, 6.513, 12.752], [10.289, 7.5, 10.342], [0.556, 6.672, 5.899], [0.935, 0.974, 11.366], [8.937, 1.175, 12.473], [10.387, 0.167, 6.024], [2.803, 8.039, 6.403], [2.924, 4.26, 7.395], [9.878, 1.33, 11.129], [10.269, 0.291, 7.634], [5.457, 2.561, 21.093], [8.882, 0.901, 21.838], [6.513, 4.306, 22.746], [2.72, 4.482, 15.18], [2.238, 6.053, 23.723], [5.414, 6.06, 21.341], [9.122, 1.046, 17.866], [10.57, 5.503, 17.235], [2.226, 8.654, 16.191], [4.117, 5.856, 18.46], [1.945, 5.236, 18.195], [8.913, 7.767, 21.79], [9.923, 0.804, 23.501], [6.025, 4.658, 18.974], [0.615, 7.544, 16.797], [6.511, 0.806, 22.754], [8.709, 2.554, 23.848], [3.568, 7.804, 23.685], [7.401, 6.058, 22.128], [3.464, 4.618, 20.018], [5.837, 7.122, 18.073], [2.238, 9.55, 23.727], [4.51, 7.796, 21.85], [7.401, 2.555, 22.129], [2.354, 2.277, 19.648], [8.707, 6.048, 23.844], [8.206, 5.456, 17.249], [0.899, 8.015, 20.174], [8.166, 9.456, 15.874], [5.627, 9.752, 16.496], [9.925, 4.304, 23.488], [10.2, 5.921, 19.232], [3.166, 3.088, 16.607], [3.564, 0.802, 23.674], [0.486, 2.546, 22.785], [3.842, 7.878, 19.767], [7.401, 9.556, 22.132], [8.81, 4.372, 21.823], [2.858, 6.108, 21.836], [8.706, 9.55, 23.854], [0.486, 6.052, 22.788], [0.485, 9.55, 22.796], [6.51, 7.806, 22.755], [1.198, 4.299, 24.561], [4.474, 4.324, 21.856], [4.498, 0.776, 21.87], [6.033, 2.504, 18.951], [1.447, 5.429, 20.211], [4.036, 6.059, 15.241], [3.314, 6.961, 16.954], [9.923, 7.804, 23.497], [9.445, 7.797, 19.744], [3.566, 4.306, 23.673], [10.351, 3.606, 16.787], [0.978, 3.588, 20.315], [3.009, 9.47, 21.852], [6.682, 2.632, 17.002], [1.448, 2.037, 14.934], [10.512, 1.641, 16.511], [5.514, 9.536, 21.235], [1.198, 0.804, 24.57], [9.282, 0.893, 19.832], [6.171, 0.528, 18.739], [4.58, 4.676, 16.8], [0.856, 0.618, 19.894], [2.237, 2.551, 23.721], [1.197, 7.798, 24.568], [8.404, 9.636, 20.174], [2.212, 9.473, 19.875], [7.836, 2.362, 20.069], [8.798, 1.728, 15.262], [3.071, 2.524, 21.828], [4.047, 2.659, 18.445], [7.766, 6.56, 20.034], [6.886, 4.345, 15.911], [9.481, 7.8, 14.937], [1.155, 4.027, 13.849], [8.71, 2.424, 13.673], [10.78, 9.941, 16.293], [0.252, 5.55, 15.108], [7.112, 5.977, 18.537], [9.046, 8.256, 17.865], [3.535, 0.624, 20.058], [8.161, 7.684, 11.743], [7.266, 0.589, 16.754], [2.834, 9.582, 11.609], [4.078, 8.1, 15.031], [9.762, 3.691, 13.287], [3.379, 8.454, 13.142], [6.429, 8.3, 15.269], [5.006, 9.279, 18.411], [2.833, 9.528, 17.945], [3.79, 6.258, 13.132]]}, "run_times": ["melt and quench of 2 cells with the learned potential PET-MAD, 64 runs (165 atoms): 2,403 to 6,592 s each on 4 vCPUs (AMD EPYC, Intel Xeon).", "r²SCAN relaxation, 128 runs (165 atoms): 144 to 1,420 s each on 16 vCPUs (AMD EPYC, Intel Xeon).", "HSE06 single point, 4 runs (165 atoms): 436 to 690 s each on 16 vCPUs (AMD EPYC, Intel Xeon)."]}